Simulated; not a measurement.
{"formula": "NaBaGaSe3", "space_group": "Pnma", "property": "refractive index and optical absorption", "method": {"name": "r²SCAN+rVV10 by independent particles, moved to HSE06's gap, without excitons, local fields, phonons or spin–orbit coupling", "program": "dft", "known_error": "In our tests on 54 crystals with direct gaps over 1.2 eV, it missed the refractive index measured below the gap by 3% on average, while Abbe numbers were about a quarter too high, and absorption near the edge was often only half the measured."}, "notes": ["The onsets share the error of HSE06's gap. In our tests on 150 semiconductors to which it gave 1 to 4 eV, HSE06 missed the measured gap by 0.3 eV on average, and was up to about 1 eV too narrow in ionic ones.", "The remaining notes are on the crystal's structure and ground state.", "The gap in r²SCAN+rVV10 is typically 20 to 30% too narrow, by our tests."], "structure": {"cell": {"a": 20.495, "b": 9.146, "c": 7.147}, "sites": [["Na", "4a", 0, 0, 0], ["Na", "4c", 0.0967, 0.25, 0.3417], ["Ba", "8d", 0.1702, 0.511, 0.728], ["Ga", "4c", 0.3092, 0.25, 0.7449], ["Ga", "4c", 0.4566, 0.25, 0.8936], ["Se", "4c", 0.0592, 0.25, 0.7583], ["Se", "4c", 0.2357, 0.25, 1], ["Se", "4c", 0.2452, 0.25, 0.4722], ["Se", "4c", 0.4528, 0.25, 0.228], ["Se", "8d", 0.1124, 0.5513, 0.2649]], "relaxed_in": "r²SCAN+rVV10", "starting_structure": "a measured one from the Crystallography Open Database"}, "values": {"refractive_index_at_long_wavelengths": 2.28, "electronic_permittivity": 5.21, "refractive_index_at_589_nm": 2.41, "refractive_index_at_589_nm_by_polarisation": {"along a": 2.43, "along b": 2.35, "along c": 2.45}, "birefringence_at_long_wavelengths": 0.071, "birefringence_at_589_nm": 0.102, "abbe_number": null, "onset_of_direct_absorption_at_1_per_μm_eV": 3.05, "onset_above_band_gap_eV": 0.3, "onset_of_direct_absorption_at_10_per_μm_eV": 3.8, "direct_absorption_at_589_nm_per_μm": 0, "efficiency_of_an_ideal_solar_cell_0.5_μm_thick_by_direct_absorption_percent": 4.3}, "ground_state": {"method": "r²SCAN+rVV10", "program": "dft", "energy_above_hull_meV_per_atom": 0, "magnetic_order": "none"}, "notes_on_the_results": {"notes": ["Every transition is moved up by 0.48 eV, which makes the least direct gap 2.75 eV, as in HSE06. That is also its band gap.", "The transition across r²SCAN+rVV10's least direct gap, at Γ, is forbidden or nearly so: its Kane energy 2|p|²/m is under 0.01 eV. The first transition at that point whose mean Kane energy is 1 eV or more lies 0.10 eV higher.", "Direct absorption that is under 1 per μm, but can still matter in a thick piece, begins at the least direct gap of 2.75 eV.", "Some polarisation reaches 1 per μm at 2.87 eV, and at 3.47 eV all of them do, a spread of 0.59 eV. By axis, it is first reached at 3.47 eV along a, 3.43 eV along b and 2.87 eV along c.", "Up to 10 eV, the mean ε₂, smoothed by 0.1 eV, has a peak of 9.1 at 6.5 eV.", "The mean index rises by 0.1111 from 656 to 486 nm, for an Abbe number of 12.7, which doesn't count, since the crystal absorbs at or near those wavelengths.", "Sunlight (AM1.5G) offers 3.6 mA/cm² above the band gap of 2.75 eV, of which a film 500 nm thick on a mirror, with no reflection at its front, absorbs 1.9. With only the radiative loss of a perfect absorber with that gap, a film's efficiency would be 4.3%."]}, "run_times": {"this_property": ["HSE06 single point with band energies (48 atoms, 4 k-points, bands at 4 k-points): 80 s on 32 vCPUs (Intel Xeon).", "r²SCAN+rVV10 single point with independent-particle optics (48 atoms, 12 k-points, 6-point k-mesh for the optics, 597 bands, k·p interpolation between the k-points): 2.8 min on 16 vCPUs (Intel Xeon).", "r²SCAN+rVV10 single point with independent-particle optics (48 atoms, 12 k-points, 1 k-point for the optics, 126 empty bands): 2.0 min on 16 vCPUs (Intel Xeon).", "Together these used 2.0 vCPU-hours."]}}